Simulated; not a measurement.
{"material": "ZrO2 with Si on 6.25% of the cation sites, as a (111) film at +3% biaxial strain", "series": ["Fluorite oxides with 2 Si on cation sites, in a cell of 32 formula units, as a (111) film at +3% strain: the host changes", "ZrO2 with 2 Si on cation sites, in a cell of 32 formula units, as a (111) film: the strain changes", "ZrO2 with 2 X on cation sites, in a cell of 32 formula units, as a (111) film at +3% strain: the element X changes"], "method": "Plane-wave PAW DFT in our DFT code, with static nuclei, in a neutral periodic cell of 32 formula units, Zr30Si2O64. Structures were searched with the learned potential PET-MAD, which also proposed the steps, and relaxed on r²SCAN+rVV10's forces at the k-point (¼, ¼, ¼). Values in r²SCAN, PBEsol and LDA are each relaxed again in that functional, on its own lattice, and HSE06's are single points on the r²SCAN+rVV10 structures. Energies, gaps and charges are taken on four k-points that include Γ, after a search for lower electronic states, which also tries spin in the main method, and in the others if the gap is narrow. A gap is between the last filled and the first empty level there, a defect's included. The smooth cutoff is centred at 570 eV, or 510 eV in HSE06. The film is a bulk cell with no surfaces, whose plane is held at this strain from the same composition's stress-free polar phase (positive is tensile). It can stretch and shear out of that plane. The polar phase's long axis is a, its polar and spacer layers alternate along b, and its polar axis is c. Space groups are those of the pure oxides. Each phase was tested for a plateau by relaxing its atoms further, towards 0.001 eV/Å, and then its cell if they moved, and any fall of over 0.5 meV per formula unit was kept. The cations are in one fixed quasi-random arrangement. Coordinations are Hoppe's effective ones, with their weighted bond lengths. The search for the tetragonal phase leans against forms in which Hf and Zr lose their eighth bond, and of two searches for a sevenfold phase, one that keeps it whole is preferred to one that half collapses. Each rival phase is clamped to the same plane, in the lowest of the orientations that fit it best. The polar phase has the film's named orientation, and is listed again in its own lowest one, which is the fair match for its rivals. Lattices are in the first one's axes. The orientations that are tried follow the pure phase's shape and symmetry, so with dopants or vacancies an untried one can lie lower. The other methods keep the main one's orientations, which needn't be their lowest, as the functionals differ in how far they favour a denser one. A phase that wasn't found may last in an orientation that fits less well. Two cells' levels are lined up by the mean electrostatic potential at their O atoms. There is no vibrational, surface or interface energy.", "known_errors": ["The checks against measurements give mean differences, for r²SCAN+rVV10 unless another method is named. Our marks were set beforehand. A value's is in brackets, and changes between compositions or stresses have to be within 50% of their size, with 80% going the right way.", "The polar phase's lattice constants, against measured ones of HfO2 with Ce, Y or Zr and of ZrO2: 0.6% off on 16 values (mark 1%). This met our marks.", "The HSE06 gap, against a film of Hf0.5Zr0.5O2: 6% too high on 1 value (mark 10%). This met our marks.", "The tetragonal phase's energy over the monoclinic's at 0 K, against the heats of that change in hot HfO2 and ZrO2: 28% too high on 2 values (mark 30%); the change is 98% off. This missed our marks.", "Whether the dopants with which one lab found a high remanent polarisation (Y, La, Sr, Ba, Nd, Sm and Er) favour polar over monoclinic HfO2, at 6.25%, more than those with a low one (Al, Ga, In, Mg, Co and Ni): 42 of 42 pairs go the right way. This met our marks. The order within either group wasn't tested.", "Which way HfO2's phases move with more Y, Sr, Ba, Mg or Ce, against experiment: 5 of 6 go the right way. This met our marks. The wrong one is Mg's.", "Other dopants weren't checked, nor the effects of vacancies or strain.", "VASP's r²SCAN+rVV10 differs by 6% on 23 energies (of 36 meV per formula unit on average).", "In undoped crystals, on 33 energies (of 47 meV per formula unit on average), the differences from the RPA are 6% for r²SCAN+rVV10, 33% for r²SCAN, 13% for PBEsol, 35% for LDA and 50% for HSE06.", "A doped cell's stress-free phases are searched twice, the second time harder. So a lower form may remain.", "Another quasi-random arrangement of the dopants changed 84 energies between phases by 24% on average, and 28 meV per formula unit at most."], "doubts": ["Some of these results are doubtful; see the notes after them."], "energy_over_the_monoclinic_phase_meV_per_formula_unit": {"antipolar orthorhombic (Pbca)": {"r²SCAN+rVV10": 74.9, "r²SCAN": 89.8, "PBEsol": 87.7, "LDA": 76.4, "HSE06": 97.5, "methods_agree_on_the_sign": "yes"}, "tetragonal (P4₂/nmc)": {"r²SCAN+rVV10": -41.5, "r²SCAN": -35.4, "PBEsol": -21.1, "LDA": -29.7, "HSE06": -33.3, "methods_agree_on_the_sign": "yes"}}, "lowest_of_these": {"r²SCAN+rVV10": "tetragonal", "r²SCAN": "tetragonal", "PBEsol": "tetragonal", "LDA": "tetragonal", "HSE06": "tetragonal"}, "phases": {"polar orthorhombic (Pca2₁)": {"search": "PET-MAD relaxed 1 start, of which 0 kept this phase, and r²SCAN+rVV10 refined 1.", "not_found": "In r²SCAN+rVV10 it distorted past our own limits for counting it as that phase, or changed its variant. It ended 0.32 Å rms from the pure polar phase, with 4 atoms over 0.7 Å from its sites, and 40% of the way to the tetragonal phase. That end lies at -0.5 meV per formula unit from the monoclinic phase."}, "monoclinic (P2₁/c)": {"search": "PET-MAD relaxed 26 starts, of which 26 kept this phase, and r²SCAN+rVV10 refined 4.", "r²SCAN+rVV10": {"a_b_c_A": [5.198, 5.3, 5.002], "angles_deg": [91.2, 95.5, 91.9], "volume_per_cation_site_A3": 34.27, "by_element": {"Si": {"coordination": 5.0, "bond_A": 1.78, "bader_charge_e": 3.28}, "Zr": {"coordination": 6.5, "bond_A": 2.137, "bader_charge_e": 2.68}, "O": {"coordination": 3.1, "bond_A": 2.093, "bader_charge_e": -1.36}}, "mean_stress_in_the_plane_GPa": 0.9}, "r²SCAN": {"a_b_c_A": [5.227, 5.305, 5.018], "angles_deg": [91.2, 95.4, 91.9]}, "PBEsol": {"a_b_c_A": [5.187, 5.291, 4.986], "angles_deg": [91.2, 95.5, 91.8]}, "LDA": {"a_b_c_A": [5.131, 5.261, 4.947], "angles_deg": [91.2, 95.6, 91.8]}, "gap_eV": {"r²SCAN+rVV10": 4.09, "r²SCAN": 4.12, "PBEsol": 3.53, "LDA": 3.54, "HSE06": 5.19}}, "antipolar orthorhombic (Pbca)": {"search": "PET-MAD relaxed 20 starts, of which 20 kept this phase, and r²SCAN+rVV10 refined 4.", "r²SCAN+rVV10": {"a_b_c_A": [5.292, 5.11, 5.132], "angles_deg": [91.9, 92.8, 93.0], "volume_per_cation_site_A3": 34.59, "by_element": {"Si": {"coordination": 4.3, "bond_A": 1.723, "bader_charge_e": 3.28}, "Zr": {"coordination": 6.6, "bond_A": 2.163, "bader_charge_e": 2.69}, "O": {"coordination": 3.1, "bond_A": 2.107, "bader_charge_e": -1.36}}, "mean_stress_in_the_plane_GPa": 10.3}, "r²SCAN": {"a_b_c_A": [5.305, 5.124, 5.147], "angles_deg": [91.9, 92.9, 93.0]}, "PBEsol": {"a_b_c_A": [5.28, 5.098, 5.119], "angles_deg": [92.0, 92.8, 92.9]}, "LDA": {"a_b_c_A": [5.238, 5.06, 5.077], "angles_deg": [92.0, 92.7, 92.8]}, "gap_eV": {"r²SCAN+rVV10": 3.9, "r²SCAN": 3.89, "PBEsol": 3.4, "LDA": 3.41, "HSE06": 5.01}}, "tetragonal (P4₂/nmc)": {"search": "PET-MAD relaxed 19 starts, of which 19 kept this phase, and r²SCAN+rVV10 refined 1.", "r²SCAN+rVV10": {"a_b_c_A": [5.251, 5.094, 5.17], "angles_deg": [91.7, 92.9, 93.6], "volume_per_cation_site_A3": 34.44, "by_element": {"Si": {"coordination": 4.0, "bond_A": 1.665, "bader_charge_e": 3.31}, "Zr": {"coordination": 6.3, "bond_A": 2.141, "bader_charge_e": 2.69}, "O": {"coordination": 2.9, "bond_A": 2.08, "bader_charge_e": -1.37}}, "mean_stress_in_the_plane_GPa": 4.8, "rms_shift_from_the_pure_phase_A": 0.31, "share_of_Hf_and_Zr_with_eight_bonds_of_those_that_vacancies_allow": 0.27}, "r²SCAN": {"a_b_c_A": [5.267, 5.105, 5.183], "angles_deg": [91.7, 93.0, 93.7]}, "PBEsol": {"a_b_c_A": [5.227, 5.082, 5.164], "angles_deg": [91.6, 92.9, 93.7]}, "LDA": {"a_b_c_A": [5.175, 5.046, 5.128], "angles_deg": [91.6, 92.9, 93.7]}, "gap_eV": {"r²SCAN+rVV10": 4.42, "r²SCAN": 4.43, "PBEsol": 3.9, "LDA": 3.89, "HSE06": 5.57}}, "best-oriented polar": {"search": "PET-MAD relaxed 2 starts, of which 0 kept this phase, and r²SCAN+rVV10 refined 1.", "not_found": "In r²SCAN+rVV10 it distorted past our own limits for counting it as that phase. It ended 0.32 Å rms from the pure polar phase, with 4 atoms over 0.7 Å from its sites, and 40% of the way to the tetragonal phase. That end lies at -0.5 meV per formula unit from the monoclinic phase."}, "non-polar orthorhombic (Pbcn)": {"not_found": "It wasn't found without stress, so it wasn't tried as a film."}}, "r²SCAN+rVV10_structure_of_the_polar_start's_end": {"cell_A": [[10.626, -0.142, -0.234], [-0.305, 10.258, -0.234], [-0.305, -0.142, 10.191]], "fractional_positions": {"Si": "0.0583 0.9556 0.9739; 0.2280 0.4798 0.2553", "Zr": "0.0094 0.0202 0.5154; 0.9857 0.2416 0.2505; 0.9886 0.2524 0.7755; 0.0237 0.5134 0.0182; 0.0073 0.5120 0.4915; 0.9881 0.7799 0.2718; 0.9886 0.7396 0.7479; 0.2322 0.0136 0.2485; 0.2442 0.9955 0.7485; 0.2574 0.2447 0.0128; 0.2582 0.2468 0.5056; 0.2242 0.4999 0.7461; 0.2828 0.7254 0.0063; 0.2536 0.7303 0.4822; 0.5052 0.0142 0.9991; 0.5081 0.0146 0.5082; 0.4885 0.2537 0.2593; 0.4865 0.2614 0.7684; 0.5278 0.5163 0.9991; 0.5052 0.5083 0.4933; 0.4929 0.7688 0.2660; 0.4835 0.7409 0.7444; 0.7322 0.0186 0.2422; 0.7359 0.0005 0.7586; 0.7591 0.2475 0.9986; 0.7621 0.2411 0.5067; 0.7375 0.4923 0.2612; 0.7341 0.5099 0.7452; 0.7760 0.7509 0.0019; 0.7532 0.7478 0.4948", "O": "0.1480 0.1649 0.1538; 0.1039 0.1422 0.3909; 0.1512 0.1350 0.6426; 0.0895 0.0987 0.9062; 0.0804 0.4095 0.1828; 0.1808 0.4074 0.4039; 0.0695 0.3916 0.6468; 0.1579 0.3674 0.8940; 0.2018 0.5895 0.1267; 0.0970 0.6406 0.3704; 0.1356 0.6383 0.6257; 0.1156 0.6277 0.8810; 0.0697 0.9216 0.1313; 0.1495 0.8874 0.3847; 0.0722 0.8980 0.6645; 0.1783 0.8791 0.9124; 0.3868 0.1195 0.1346; 0.3521 0.1036 0.3905; 0.3970 0.1140 0.6397; 0.3472 0.1125 0.8888; 0.3195 0.3696 0.1835; 0.4213 0.3373 0.4288; 0.3219 0.3514 0.6753; 0.4191 0.3500 0.9339; 0.4428 0.6538 0.1055; 0.3375 0.5905 0.3476; 0.3818 0.6112 0.6076; 0.3659 0.5997 0.8669; 0.3192 0.8563 0.1669; 0.4075 0.8448 0.4232; 0.3169 0.8439 0.6565; 0.4220 0.8514 0.9044; 0.6329 0.1513 0.1259; 0.6046 0.1347 0.3758; 0.6493 0.1296 0.6245; 0.5979 0.1339 0.8739; 0.5706 0.4029 0.1663; 0.6636 0.3921 0.4162; 0.5665 0.4040 0.6609; 0.6631 0.3945 0.8995; 0.6887 0.6147 0.1115; 0.6007 0.6324 0.3669; 0.6359 0.6377 0.6191; 0.6147 0.6467 0.8702; 0.5693 0.9098 0.1595; 0.6526 0.8893 0.4028; 0.5692 0.8969 0.6645; 0.6812 0.9091 0.9267; 0.8726 0.1244 0.1314; 0.8569 0.1132 0.3832; 0.8978 0.1198 0.6314; 0.8426 0.1396 0.8641; 0.8356 0.3704 0.1546; 0.9092 0.3588 0.4048; 0.8232 0.3530 0.6714; 0.9199 0.3650 0.9218; 0.9437 0.6587 0.1118; 0.8551 0.6265 0.3668; 0.8866 0.6096 0.6175; 0.8621 0.6242 0.8696; 0.8209 0.8565 0.1802; 0.9095 0.8616 0.4328; 0.8191 0.8439 0.6729; 0.9350 0.8721 0.9101"}}, "notes_on_the_results": {"doubts": ["The cell that is listed as tetragonal is so only on average. It has distorted with the cell's own period, and only 27% of the Hf and Zr that could have eight bonds keep them. An undistorted tetragonal phase would lie higher."]}, "run_times": ["one phase's search with PET-MAD, and its r²SCAN+rVV10 relaxations in our DFT code, 10 runs (96 atoms): 186 to 573 s each on 4 vCPUs (AMD EPYC).", "tighter r²SCAN+rVV10 relaxations of the phases in our DFT code, 4 runs (96 atoms): 43 to 234 s each on 8 vCPUs (AMD EPYC, Intel Xeon).", "one phase's r²SCAN+rVV10 relaxations in our DFT code as a clamped film, with starts and steps from PET-MAD, 5 runs (96 atoms): 141 to 649 s each on 8 vCPUs (AMD EPYC, Intel Xeon).", "r²SCAN+rVV10 single points in our DFT code, with a search for lower electronic states and Bader charges (96 atoms): 977 s on 8 vCPUs (Intel Xeon).", "the phases, bands and saddle relaxed again in r²SCAN, in our DFT code, with steps from PET-MAD (96 atoms): 524 s on 8 vCPUs (Intel Xeon).", "tighter r²SCAN relaxations of the phases in our DFT code (96 atoms): 256 s on 8 vCPUs (Intel Xeon).", "r²SCAN single points in our DFT code, with a search for lower electronic states (96 atoms): 278 s on 8 vCPUs (Intel Xeon).", "the phases, bands and saddle relaxed again in PBEsol, in our DFT code, with steps from PET-MAD (96 atoms): 281 s on 8 vCPUs (Intel Xeon).", "tighter PBEsol relaxations of the phases in our DFT code (96 atoms): 115 s on 8 vCPUs (Intel Xeon).", "PBEsol single points in our DFT code, with a search for lower electronic states (96 atoms): 56 s on 8 vCPUs (Intel Xeon).", "the phases, bands and saddle relaxed again in LDA, in our DFT code, with steps from PET-MAD (96 atoms): 388 s on 8 vCPUs (Intel Xeon).", "tighter LDA relaxations of the phases in our DFT code (96 atoms): 102 s on 8 vCPUs (Intel Xeon).", "LDA single points in our DFT code, with a search for lower electronic states (96 atoms): 81 s on 8 vCPUs (Intel Xeon).", "HSE06 single points in our DFT code, with a search for lower electronic states (96 atoms): 701 s on 16 vCPUs (Intel Xeon)."]}